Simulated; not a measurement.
{"material": "amorphous AlN", "defect": "F in place of N", "method": "These results are calculated by density functional theory, in the hybrid HSE06 unless a key names another functional. The film is modelled by 6 periodic cells, with no surface, which were chosen from 12 for a low energy and a wide gap. First the learned potential PET-MAD-S 1.6 quenched them from the melt at about 100 K/ps, with springs to keep hot anions from pairing. r²SCAN then aged each by keeping whichever of over 100 local disturbances lowered it, and r²SCAN+rVV10 relaxed it to zero stress. Plain r²SCAN then relaxed its atoms once more. Each site is a random N atom of a cell. The film only relaxes about the defect, and isn't melted or annealed with it, so an impurity that was there during growth may be bonded otherwise. Our plane-wave PAW DFT code relaxed each charge at fixed volume and spin, first in r²SCAN (500 eV) from distorted starts and from the neighbouring charges' structures, and then in HSE06 (450 eV) from the best of those, at the k-point (¼, ¼, ¼), with Γ too for the band edges. Spin–orbit coupling and zero-point motion are left out. Charged cells have Kumagai and Oba's correction, and vertical levels that of Gake et al., both in our own code, with the film's dielectric constants from perturbation theory in r²SCAN, at Γ in one to three of its cells.", "known_error": "In our tests, mostly on vacancies, H and main-group guests in oxides and nitrides, a site's thermodynamic level in HSE06 moved by 0.05 eV in VASP at the same structures (root mean square), by 0.2 in a cell four times as large, and by 0.2 with 60% more starts, which moved a mean of six sites by 0.1. Most hardly moved, and a few by 1 eV or more. Those starts moved HSE06's vertical levels by 0.4 eV, and formation energies in both HSE06 and r²SCAN by 0.2, apart from two sites in Si₃N₄. Where we compared them, HSE06's gaps of such cells lay from about 1.5 eV under measured ones (SiO₂ and AlN) to about 1 over (Nb₂O₅), so whether a level near an edge is in a real film's gap isn't settled.", "check_against_measurements": "We found no measured level of an identified defect in an amorphous nitride. In HSE06, eleven vertical levels in amorphous oxides were 0.9 eV from measured absorption, photoemission and detrapping energies (root mean square), which misses our bar of 0.6, though an absorption also has the attraction that these leave out. The error in a change was 1.2 eV, against 2.1 for predicting none. HSE06's thermodynamic levels in two silicate glasses failed against redox potentials in melts: under 80% of pairs were in order, and changes were worse than predicting none. A melt compensates each charge and these cells don't, and the errors follow the defect's charge, by about 1 eV for each unit.", "definitions": "A level is the Fermi level at which two relaxed charges are equal in energy, whatever barrier lies between them. A vertical level keeps the atoms of its first charge, and has no attraction between electron and hole. Each method's edges are its own highest filled and lowest empty levels of the same cell with nothing added. They can be tail states, and they and the film's own traps can lie on the miscoordinated atoms that a fast quench leaves. U is the level at which a charge gains an electron less that at which it loses one. It is given only at sites where every carrier is on or beside the defect, so its mean needn't be the difference of the mean levels. A carrier counts as spread if under about half of it lies in a sphere of 15 atoms' volume. So small a cell can't hold a shallow, hydrogen-like state. A state with no unpaired electron is spin-restricted. Each method has its own state of each charge, which is the lowest that it found, except that one with a spread carrier has to be 0.7 eV lower to count, and one with a carrier trapped elsewhere 0.5 eV. Charges that weren't tried can be lower, as the film itself can trap further carriers. A bond is any contact within 0.45 Å of the covalent radii's sum that no third atom bridges at over 80°. Formation energies have the Fermi level at the method's own valence edge, and exchange atoms with F₂ molecules and N₂ molecules. They leave out what the glass itself gained, where undoing the defect shows a gain. An atom's spin or share is that in its Voronoi cell.", "charges_tried": ["+2", "+1", "0", "−1"], "site": "4 of 6", "place_angstrom": [3.74, 6.7, 3.94], "bonds_of_the_N_that_was_there_in_r2scan": "Al at 1.88, Al at 1.92, Al at 1.93, Al at 1.93 Å", "the_host_cells_atoms_by_number_of_bonds_in_r2scan": {"Al": {"3": 1, "4": 46, "5": 7}, "N": {"3": 2, "4": 48, "5": 4}}, "structure_before_relaxing_made_from_the_r2scan_host": {"lattice_angstrom": [[10.64, 0.032, 0.076], [0.032, 10.43, -0.013], [0.077, -0.012, 10.576]], "positions_angstrom": {"Al1": [0.08, 3.07, 1.51], "Al2": [3.07, 3.38, 2.06], "Al3": [7.61, 7.32, 9.14], "Al4": [1.9, 0.42, 2.37], "Al5": [6.91, 9.7, 7.5], "Al6": [1.07, 4.01, 9.24], "Al7": [3.05, 5.89, 10.3], "Al8": [10.5, 1.34, 9.67], "Al9": [6.31, 9.8, 10.33], "Al10": [8.02, 2.43, 0.24], "Al11": [1.27, 5.25, 1.97], "Al12": [1.9, 6.52, 4.48], "Al13": [4.07, 3.33, 9.37], "Al14": [9.0, 4.56, 8.73], "Al15": [5.57, 10.04, 2.49], "Al16": [0.2, 6.33, 6.88], "Al17": [3.34, 9.03, 0.44], "Al18": [6.84, 1.03, 5.59], "Al19": [6.19, 1.98, 8.67], "Al20": [9.83, 1.32, 5.18], "Al21": [0.32, 9.42, 4.92], "Al22": [7.14, 7.57, 1.67], "Al23": [8.48, 9.58, 3.5], "Al24": [8.55, 4.41, 5.58], "Al25": [6.03, 8.56, 4.52], "Al26": [3.07, 5.5, 7.19], "Al27": [9.64, 6.77, 3.81], "Al28": [3.93, 2.73, 6.53], "Al29": [3.9, 0.07, 8.43], "Al30": [5.58, 2.26, 0.91], "Al31": [10.1, 0.77, 2.19], "Al32": [7.27, 4.97, 2.44], "Al33": [9.98, 9.31, 7.76], "Al34": [0.58, 8.18, 1.86], "Al35": [7.62, 2.28, 3.06], "Al36": [5.61, 3.94, 4.78], "Al37": [4.65, 7.67, 8.6], "Al38": [6.13, 4.9, 7.8], "Al39": [1.31, 8.48, 9.44], "Al40": [6.55, 5.11, 10.47], "Al41": [1.56, 1.09, 7.09], "Al42": [4.76, 6.52, 5.56], "Al43": [9.36, 9.02, 0.22], "Al44": [3.12, 8.49, 3.56], "Al45": [0.72, 3.85, 6.39], "Al46": [4.42, 5.67, 2.53], "Al47": [8.21, 7.48, 5.93], "Al48": [4.45, 10.44, 5.56], "Al49": [2.36, 1.4, 10.29], "Al50": [4.65, 2.03, 3.53], "Al51": [9.65, 6.08, 0.57], "Al52": [1.67, 2.32, 4.13], "Al53": [2.36, 8.47, 6.65], "Al54": [8.63, 2.49, 7.47], "N55": [3.01, 5.25, 1.38], "N56": [9.71, 9.47, 2.03], "N57": [10.6, 0.18, 6.51], "N58": [4.95, 9.48, 0.95], "N59": [7.79, 4.22, 7.28], "N60": [4.72, 4.62, 6.38], "N61": [1.64, 5.47, 5.97], "N62": [10.68, 4.83, 8.02], "N63": [0.83, 1.36, 0.94], "N64": [3.75, 7.24, 6.98], "N65": [1.8, 8.37, 4.89], "N66": [5.96, 6.11, 1.59], "N67": [8.29, 8.37, 7.62], "N68": [3.0, 1.65, 3.05], "N69": [4.53, 3.91, 3.27], "N70": [0.29, 4.58, 0.42], "N71": [9.78, 2.97, 5.95], "N72": [6.18, 9.81, 5.86], "N73": [5.14, 1.95, 5.31], "N74": [9.07, 2.22, 1.83], "N75": [2.22, 9.07, 2.0], "N76": [7.67, 8.48, 10.61], "N77": [9.43, 6.05, 5.59], "N78": [1.22, 3.64, 2.88], "N79": [6.49, 6.97, 5.33], "N80": [6.93, 3.66, 1.12], "N81": [2.08, 2.57, 5.98], "N82": [2.85, 4.7, 8.9], "N83": [5.98, 6.44, 8.87], "N84": [4.34, 1.9, 8.16], "N85": [7.38, 3.95, 4.11], "N86": [0.79, 7.99, 7.64], "N87": [1.35, 2.11, 8.81], "N88": [9.18, 2.68, 9.31], "N89": [6.01, 1.41, 2.54], "N90": [8.37, 5.76, 9.91], "N91": [7.35, 1.2, 7.38], "N92": [10.2, 10.01, 9.45], "N93": [0.72, 6.65, 3.0], "N94": [8.64, 6.3, 2.25], "N95": [5.84, 3.79, 9.25], "N96": [2.64, 10.11, 9.72], "N97": [5.47, 9.42, 8.65], "N98": [0.48, 0.73, 3.77], "N99": [3.13, 7.59, 9.82], "N100": [10.71, 7.64, 0.24], "N101": [6.7, 1.21, 10.29], "N102": [3.04, 10.24, 6.79], "N103": [3.68, 2.52, 0.43], "N104": [9.35, 8.5, 4.69], "N105": [8.22, 0.94, 4.32], "N106": [6.93, 8.87, 2.96], "N107": [4.47, 9.58, 3.95], "F108": [3.74, 6.7, 3.94]}}, "gap_in_hse06_ev": 3.6, "gap_in_r2scan_ev": 2.86, "levels": [{"charges": "+2/+1", "above_valence_edge_in_hse06_ev": 3.05, "below_conduction_edge_in_hse06_ev": 0.56, "above_valence_edge_in_r2scan_ev": 2.41, "notes_on_hse06": ["Here a carrier lies mainly on the film's atoms beyond the defect's first neighbours at charge +1, in a trap that the film has anyway or that the defect made."]}, {"charges": "+1/0", "above_valence_edge_in_hse06_ev": 2.36, "below_conduction_edge_in_hse06_ev": 1.24, "above_valence_edge_in_r2scan_ev": 1.83, "notes_on_hse06": ["Here a carrier lies mainly on the film's atoms beyond the defect's first neighbours at charge +1, in a trap that the film has anyway or that the defect made."]}, {"charges": "0/−1", "above_valence_edge_in_hse06_ev": 3.47, "below_conduction_edge_in_hse06_ev": 0.14, "above_valence_edge_in_r2scan_ev": 2.82, "notes_on_hse06": ["Here a carrier lies mainly on the film's atoms beyond the defect's first neighbours at charge −1, in a trap that the film has anyway or that the defect made."]}, {"charges": "+2/0", "above_valence_edge_in_hse06_ev": 2.7, "below_conduction_edge_in_hse06_ev": 0.9, "above_valence_edge_in_r2scan_ev": 2.12}], "states_in_hse06": [{"charge": "+2", "unpaired_electrons": 0, "lowest_of_the_charges_tried_at_fermi_levels": "below 2.70 eV", "formation_energy_in_hse06_ev": -6.1, "formation_energy_in_r2scan_ev": -4.85, "correction_included_in_hse06_ev": 0.66, "bonds_of_the_added_F": "Al at 1.89, Al at 1.98, Al at 2.09 Å", "other_minima": [{"uncorrected_energy_over_this_in_hse06_ev": 0.32, "unpaired_electrons": 0}], "unpaired_electrons_tried_in_either_method": [0], "starts": {"HSE06": 2, "r²SCAN": 11}, "largest_force_ev_per_angstrom": 0.045, "relaxed_positions_of_atoms_that_moved_over_0.15_angstrom": {"Al12": [1.65, 6.52, 4.54], "Al25": [5.97, 8.39, 4.47], "Al30": [5.18, 1.49, 0.92], "Al32": [7.44, 5.03, 2.53], "Al36": [5.77, 4.72, 4.78], "Al37": [4.68, 7.74, 8.74], "Al38": [6.23, 4.76, 7.91], "Al39": [1.08, 8.73, 9.42], "Al40": [6.71, 4.89, 10.72], "Al42": [5.33, 6.68, 6.57], "Al44": [2.93, 8.59, 3.54], "Al46": [4.47, 5.56, 2.34], "Al50": [4.74, 2.28, 3.69], "N58": [4.84, 10.02, 0.95], "N60": [4.82, 4.65, 6.52], "N64": [3.71, 7.29, 7.13], "N69": [4.54, 4.13, 3.48], "N72": [6.21, 9.62, 5.82], "N73": [5.08, 1.72, 5.39], "N79": [6.42, 6.72, 5.14], "N80": [7.22, 3.69, 1.34], "N83": [6.1, 6.6, 8.26], "N95": [5.86, 3.84, 9.41], "N99": [3.61, 7.51, 10.17], "N107": [4.43, 9.38, 3.97], "F108": [3.48, 6.78, 3.54]}}, {"charge": "+1", "unpaired_electrons": 1, "carriers": "some trapped elsewhere in the film", "formation_energy_in_hse06_ev": -3.06, "formation_energy_in_r2scan_ev": -2.44, "correction_included_in_hse06_ev": 0.23, "bonds_of_the_added_F": "Al at 1.77, Al at 1.82 Å", "atoms_with_most_spin": [{"atom": "Al12", "spin": 0.44, "from_the_added_atom_angstrom": 3.0, "bonds": "N at 1.82, N at 1.90, N at 1.91 Å"}, {"atom": "F108", "spin": 0.11}], "other_minima": [{"uncorrected_energy_over_this_in_hse06_ev": 0.05, "unpaired_electrons": 1}, {"uncorrected_energy_over_this_in_hse06_ev": 0.81, "unpaired_electrons": 1}], "unpaired_electrons_tried_in_either_method": [1], "starts": {"HSE06": 4, "r²SCAN": 22}, "largest_force_ev_per_angstrom": 0.031, "relaxed_positions_of_atoms_that_moved_over_0.15_angstrom": {"Al15": [5.51, 10.09, 2.63], "Al25": [5.91, 8.41, 4.46], "Al30": [5.19, 1.49, 0.91], "Al32": [7.45, 5.03, 2.5], "Al35": [7.59, 2.4, 2.96], "Al36": [5.75, 4.77, 4.74], "Al38": [6.22, 4.76, 7.89], "Al39": [1.09, 8.72, 9.42], "Al40": [6.75, 4.87, 10.69], "Al42": [5.3, 6.68, 6.56], "Al44": [2.98, 8.52, 3.49], "Al46": [4.5, 5.62, 2.26], "Al50": [4.76, 2.31, 3.68], "N58": [4.84, 10.02, 0.95], "N60": [4.81, 4.65, 6.5], "N64": [3.69, 7.29, 7.14], "N66": [6.1, 6.06, 1.5], "N68": [3.1, 1.75, 3.12], "N69": [4.56, 4.16, 3.41], "N72": [6.2, 9.63, 5.82], "N73": [5.08, 1.75, 5.39], "N79": [6.4, 6.74, 5.13], "N80": [7.24, 3.66, 1.32], "N83": [6.09, 6.6, 8.24], "N95": [5.87, 3.83, 9.4], "N99": [3.56, 7.52, 10.14], "F108": [4.07, 7.29, 2.7]}}, {"charge": "0", "unpaired_electrons": 0, "carriers": "on or beside the defect", "lowest_of_the_charges_tried_at_fermi_levels": "above 2.70 eV and below 3.47 eV", "formation_energy_in_hse06_ev": -0.69, "formation_energy_in_r2scan_ev": -0.61, "bonds_of_the_added_F": "Al at 1.91, Al at 1.92, Al at 2.15 Å", "other_minima": [{"uncorrected_energy_over_this_in_hse06_ev": 0.27, "unpaired_electrons": 0, "carriers": "some trapped elsewhere in the film"}], "unpaired_electrons_tried_in_either_method": [0, 2], "starts": {"HSE06": 2, "r²SCAN": 37}, "largest_force_ev_per_angstrom": 0.03, "relaxed_positions_of_atoms_that_moved_over_0.15_angstrom": {"Al25": [5.92, 8.39, 4.47], "Al30": [5.19, 1.5, 0.91], "Al32": [7.42, 5.02, 2.53], "Al36": [5.71, 4.75, 4.73], "Al37": [4.56, 7.76, 8.69], "Al38": [6.21, 4.77, 7.91], "Al40": [6.69, 4.88, 10.75], "Al42": [5.31, 6.67, 6.56], "Al44": [3.04, 8.4, 3.4], "Al46": [4.35, 5.84, 2.45], "Al50": [4.75, 2.28, 3.68], "N58": [4.84, 10.04, 0.93], "N60": [4.81, 4.65, 6.51], "N68": [3.1, 1.74, 3.11], "N69": [4.52, 4.13, 3.4], "N72": [6.19, 9.62, 5.83], "N73": [5.07, 1.72, 5.39], "N75": [2.1, 9.21, 1.97], "N79": [6.45, 6.74, 5.17], "N80": [7.23, 3.66, 1.34], "N83": [6.03, 6.61, 8.29], "N95": [5.86, 3.84, 9.42], "N107": [4.4, 9.42, 3.97], "F108": [4.08, 7.66, 1.96]}}, {"charge": "−1", "unpaired_electrons": 1, "carriers": "some trapped elsewhere in the film", "lowest_of_the_charges_tried_at_fermi_levels": "above 3.47 eV", "formation_energy_in_hse06_ev": 2.77, "formation_energy_in_r2scan_ev": 2.21, "correction_included_in_hse06_ev": 0.08, "bonds_of_the_added_F": "Al at 1.91, Al at 1.96, Al at 2.09 Å", "atoms_with_most_spin": [{"atom": "Al7", "spin": 0.35, "from_the_added_atom_angstrom": 2.9, "bonds": "N at 1.80, N at 1.82, N at 1.91 Å"}, {"atom": "Al40", "spin": 0.17, "from_the_added_atom_angstrom": 4.0, "bonds": "N at 1.83, N at 1.92, N at 1.99, N at 2.15 Å"}], "other_minima": [{"uncorrected_energy_over_this_in_hse06_ev": 0.23, "unpaired_electrons": 1}], "unpaired_electrons_tried_in_either_method": [1], "starts": {"HSE06": 3, "r²SCAN": 29}, "largest_force_ev_per_angstrom": 0.051, "relaxed_positions_of_atoms_that_moved_over_0.15_angstrom": {"Al7": [3.45, 5.82, 10.32], "Al25": [5.93, 8.38, 4.46], "Al30": [5.18, 1.5, 0.91], "Al32": [7.42, 5.02, 2.52], "Al35": [7.55, 2.39, 2.97], "Al36": [5.73, 4.73, 4.72], "Al38": [6.23, 4.75, 7.89], "Al39": [1.41, 8.36, 9.45], "Al40": [6.48, 4.9, 10.76], "Al42": [5.31, 6.66, 6.54], "Al44": [3.02, 8.41, 3.39], "Al46": [4.31, 5.84, 2.53], "Al50": [4.72, 2.27, 3.69], "N58": [4.83, 10.03, 0.93], "N60": [4.83, 4.64, 6.49], "N66": [6.03, 6.08, 1.76], "N69": [4.5, 4.11, 3.44], "N72": [6.19, 9.61, 5.83], "N73": [5.06, 1.71, 5.39], "N75": [2.07, 9.23, 1.98], "N79": [6.46, 6.73, 5.15], "N80": [7.13, 3.67, 1.32], "N83": [6.06, 6.61, 8.24], "N92": [10.01, 10.1, 9.43], "N107": [4.39, 9.4, 3.97], "F108": [4.02, 7.68, 1.94]}}]}